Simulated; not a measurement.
{"formula": "Hf2ZrTaFe8", "space_group": "P3m1", "property": "plasma frequency and Fermi velocity", "method": {"name": "r²SCAN", "program": "The DFT code and BoltzTraP2 26.3.1", "known_error": "In our tests on 28 metals, its plasma frequencies missed the measured ones by 13% in the median and were mostly too high, most of all in the magnets Fe and FeSn, at 1.7 and 2.6 times the measured."}, "notes": ["BoltzTraP2 interpolated the bands from 147 irreducible k-points. The sums over the Fermi surface are at 300 K, without spin–orbit coupling. The plasma frequency is Drude's, unscreened. All electrons are taken to have one mean free path λ, which isn't calculated. Correlations that make electrons heavier are left out.", "These are the figures of the magnetic order that is given, and can change much with that order.", "The remaining notes are on the crystal's structure and ground state.", "r²SCAN puts the magnetic metals Cr, Fe and Co too low in energy beside many of their compounds, so one that has been made can seem unstable, most of all where that element is among its competing phases.", "The magnetic orders were compared without spin–orbit coupling, which is strong on Ta, and can change which is lowest.", "r²SCAN can give a metal moments that are too large, or that the real one lacks, and can choose the wrong order."], "values": {"plasma_frequency_eV": 2.9, "rms_fermi_velocity_1e5_m_per_s": 2.8, "resistivity_times_mean_free_path_1e-16_ohm_m2": 17.4, "lowest_plasma_frequency_eV": 2.87, "highest_plasma_frequency_eV": 2.97, "resistivity_times_mean_free_path_along_best_axis_1e-16_ohm_m2": 15.4, "resistivity_times_mean_free_path_along_worst_axis_1e-16_ohm_m2": 18.7, "spin_polarisation_of_current_percent": 13}, "structure": {"cell": {"a": 4.963, "c": 8.095}, "sites": [["Hf", "1a", 0, 0, 0], ["Hf", "1b", "1/3", "2/3", 0.1251], ["Zr", "1a", 0, 0, 0.6195], ["Ta", "1b", "1/3", "2/3", 0.4994], ["Fe", "1c", "2/3", "1/3", 0.0601], ["Fe", "1c", "2/3", "1/3", 0.5596], ["Fe", "3d", 0.4987, 0.5013, 0.809], ["Fe", "3d", 0.8343, 0.1657, 0.3116]], "relaxed_in": "r²SCAN", "starting_structure": "a calculated one, made by putting other elements into a structure from the Materials Project or the Crystallography Open Database and relaxing it with the learned potential PET-OMat"}, "ground_state": {"method": "r²SCAN", "program": "dft", "energy_above_hull_meV_per_atom": 19, "magnetic_order": "ferrimagnetic"}, "notes_on_the_results": {"notes": ["The plasma frequency is 2.87 eV in the ab plane and 2.97 along c, with a root mean square of 2.90.", "The resistivity times λ is 18.7 × 10⁻¹⁶ Ω m² in the ab plane and 15.4 along c, with a harmonic mean of 17.4.", "The mean plasma frequency is 2.18 eV for the majority spin and 1.91 eV for the minority spin, which add in squares. In these sums the two spins have 0.34 and 0.25 states per eV and atom, with root-mean-square velocities of 2.77 and 2.85 × 10⁵ m/s. With one relaxation time, the current's spin polarisation is 13%, in favour of the majority spin."]}, "run_times": {"this_property": ["r²SCAN single point with band energies, 3 runs (12 atoms, 600 k-points, spin-polarised): from 37 s (bands at 54 k-points) to 91 s (bands at 320 k-points) on 16 vCPUs, summing to 2.9 min.", "BoltzTraP2, band interpolation and Boltzmann transport, 2 runs (12 atoms, 17 bands): 6 s (54 irreducible k-points) and 7 s (147 irreducible k-points) on 4 vCPUs (AMD EPYC).", "Together these used 48 vCPU-minutes."]}}